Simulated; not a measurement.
{"formula": "CsRbNbCl6", "space_group": "P-31c", "property": "orbital make-up of the electronic states", "method": {"name": "r²SCAN+rVV10, with Löwdin's projections of the states", "program": "our DFT code", "known_error": "In our tests on 61 crystals, our DFT code and VASP agreed within 0.05 eV on a centre and 1 point on a share nine times in ten, but another choice of orbitals often changes a share by 10 to 60% of itself, and typically moves a centre by 0.1 eV, or by 0.3 for an early metal's d and 0.7 for a metal's p."}, "notes": ["Our DFT code projects the states on free atoms' orbitals, made orthogonal by Löwdin's method, and our own script averages over energy, so counts and shares are approximate.", "A shell's centre is the mean energy of the middle 80% of its filled states, over all its element's atoms, and its marks are the means around their 10% and 90% points. Its count includes its share of the bonds, so a formally empty shell has one too.", "Energies are from the valence-band top, and states are counted down to −17 eV. A shell may have gaps between its marks, so its centre is a mean and needn't be a level. Weight in a distant band can pull a mark far out, and the centre too.", "The shares of the highest filled and the lowest empty state are means over any states that are degenerate with them. Those within 0.3 eV can differ, since a flatter band nearby can outweigh that state.", "The rest of the states lies in shells that aren't named, such as most elements' outer s, or in no orbital, as between the atoms. Most metals' empty p shells aren't projected on, so their neighbours' counts and shares take in part of that weight.", "The empty d shell of Cs isn't projected on, so the other atoms' shares take in part of that weight.", "These states are calculated without spin–orbit coupling, which would split Cs 5p and Rb 4p.", "The remaining notes are on the crystal's structure and ground state.", "Without a U, the gap in r²SCAN+rVV10 of a compound with moments on an open d shell can be several times too narrow.", "r²SCAN+rVV10 can choose the wrong magnetic order, or give one to a crystal that really has none."], "caution": "The crystal's structure or ground state is in some doubt; see the notes after the results.", "structure": {"cell": {"a": 7.922, "c": 11.498}, "sites": [["Cs", "2b", 0, 0, 0], ["Rb", "2c", "1/3", "2/3", 0.25], ["Nb", "2d", "2/3", "1/3", 0.25], ["Cl", "12i", 0.0806, 0.42, 0.628]], "relaxed_in": "r²SCAN+rVV10", "starting_structure": "a calculated one from the Alexandria database"}, "values": {"filled_shells": {"Cs 5p": {"electrons_per_atom": 6.0, "centre_eV": -8.52, "lower_mark_eV": -8.6, "upper_mark_eV": -8.1}, "Rb 4p": {"electrons_per_atom": 6.0, "centre_eV": -11.08, "lower_mark_eV": -11.1, "upper_mark_eV": -11.1}, "Nb 4d": {"electrons_per_atom": 3.5, "centre_eV": null, "lower_mark_eV": null, "upper_mark_eV": -0.1}, "Cl 3p": {"electrons_per_atom": 5.5, "centre_eV": -3.77, "lower_mark_eV": -5.2, "upper_mark_eV": -2.7}}, "shares_within_0.3_eV_of_the_valence_band_top_percent": {"Nb 4d": 68, "Cl 3p": 28, "the rest": 5}, "shares_within_0.3_eV_of_the_conduction_band_bottom_percent": {"Nb 4d": 72, "Cl 3p": 23, "the rest": 5}, "shares_of_the_highest_filled_state_percent": {"Nb 4d": 66, "Cl 3p": 30, "the rest": 4}, "shares_of_the_lowest_empty_state_percent": {"Nb 4d": 72, "Cl 3p": 22, "the rest": 6}, "other_spins_edge_below_the_valence_band_top_eV": 2.47, "other_spins_edge_above_the_conduction_band_bottom_eV": 0.43, "top_and_bottom_have_opposite_spins": false}, "ground_state": {"method": "r²SCAN+rVV10", "program": "our DFT code", "energy_above_hull_meV_per_atom": 104, "magnetic_order": "ferromagnetic", "kind_of_order_is_decided_in_this_method": false}, "notes_on_the_results": {"notes": ["Part of Nb 4d lies far down, among the s bands, which pull its lower mark down to −11.3 eV, and can pull its centre too, which comes out at −4.44 eV, so neither is given as a value.", "The highest energy at which Cs 5p holds most of the states is −8.45 eV, and the next band begins 2.85 eV above that. The highest energy at which Rb 4p holds most of the states is −11.05 eV, and the next band begins 2.45 eV above that.", "The remaining notes are on the crystal's structure and ground state.", "The magnetic order is undecided, since the lowest states are too close to rank with confidence. The spins lie 7.3 Å or more apart and hardly couple, so they would be paramagnetic at all but the lowest temperatures.", "A distortion to a lower symmetry strains the crystal by up to 0.4% and shifts atoms by up to 0.05 Å, which is averaged out in the structure that is given."]}, "run_times": {"this_property": ["Our DFT code, r²SCAN+rVV10 single point with density of states (18 atoms, 75 k-points, 320-point k-mesh for the density of states, spin-polarised): 2.0 min on 16 vCPUs (Intel Xeon)."]}}